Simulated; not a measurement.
{"formula": "W2MoTe2Se4", "space_group": "P-6m2", "property": "electric field gradients and quadrupole couplings", "method": {"name": "r²SCAN+rVV10", "program": "our DFT code", "known_error": "In our tests on 74 crystals, 83 quadrupole couplings of various elements lay typically 10% from the measured ones, and within 25% four times in five, though small ones can be far off."}, "notes": ["The gradients are for atoms at rest. Vzz is the tensor's principal value of largest size. A coupling is the size of eQVzz/h, for the isotope's tabulated quadrupole moment Q (Stone, IAEA, INDC(NDS)-0833, 2021). A site's number counts its element's sites in the structure's order.", "Spin–orbit coupling is left out, which can move the gradients at and beside W and Te. In our tests it moved some heavy elements' by next to nothing, and Bi's in Bi₂Se₃ by over half.", "We haven't compared a gradient at W with measurement, so the known error doesn't cover it.", "The remaining notes are on the crystal's structure and ground state.", "Without spin–orbit coupling, a narrow gap in r²SCAN+rVV10 of a compound of Sb, Te, Hg or Tl can be too wide as well as too narrow."], "structure": {"cell": {"a": 3.372, "c": 20.915}, "sites": [["W", "2g", 0, 0, 0.3295], ["Mo", "1c", "1/3", "2/3", 0], ["Te", "2g", 0, 0, 0.089], ["Se", "2h", "1/3", "2/3", 0.251], ["Se", "2h", "1/3", "2/3", 0.4079]], "relaxed_in": "r²SCAN+rVV10", "starting_structure": "a calculated one from the Alexandria database"}, "values": {"sites": {"W": {"Vzz_1e21_V_per_m2": -19.3, "asymmetry": 0.0}, "Mo": {"Vzz_1e21_V_per_m2": -3.42, "asymmetry": 0.0, "Vzz_axis": "along c", "isotope": "95Mo", "quadrupole_coupling_size_MHz": 1.82, "highest_NQR_line_MHz": 0.545}, "Te": {"Vzz_1e21_V_per_m2": -19.5, "asymmetry": 0.0}, "Se1": {"Vzz_1e21_V_per_m2": -9.37, "asymmetry": 0.0}, "Se2": {"Vzz_1e21_V_per_m2": -10.1, "asymmetry": 0.0}}}, "ground_state": {"method": "r²SCAN+rVV10", "program": "our DFT code", "energy_above_hull_meV_per_atom": 40, "magnetic_order": "none"}, "repeats": [{"of": "a calculation of field gradients", "report": ["Electric field gradients at Mo, by VASP in r²SCAN+rVV10, for the crystal at rest. Vzz is the tensor's principal value of largest size, in 10²¹ V/m², and η its asymmetry. C_Q is the size of eQVzz/h, for ⁹⁵Mo, which has spin 5/2 and Q = −22 mb. Every atom is held where it was in our DFT code's calculation of the field gradients.", "Mo: Vzz = −3.93 along c and η = 0, so ⁹⁵Mo has C_Q = 2.09 MHz and its highest NQR line at 0.627 MHz.", "Vzz at other sites: W −18.9, Te −19.0, Se1 −9.10, Se2 −9.78.", "Spin–orbit coupling is left out, which can move the gradients at and beside W and Te.", "In our tests in r²SCAN, gradients of over 10²¹ V/m² differed between the two codes by 2.5% in the median, and by 14% or more at one site in ten.", "The number of sites follows from the structure, which the repeat holds, so it isn't checked."]}], "notes_on_the_results": {"notes": ["By Löwdin's projections, Mo's d orbitals hold 5.52 electrons, and dxy + dx²−y² − (dxz + dyz)/2 − dz² is +0.07, with z along the axis of Vzz. These counts move charge from anions to cations, so they compare only between sites with like neighbours, and to about 0.03 electron. A positive imbalance makes Vzz more positive, but uneven p orbitals, which aren't counted, often outweigh it."]}, "run_times": {"this_property": ["Our DFT code, r²SCAN+rVV10 single point with electric field gradients (9 atoms, 242 k-points): 28 s on 4 vCPUs (AMD EPYC).", "Our DFT code, r²SCAN+rVV10 single point (9 atoms, 242 k-points): 31 s on 4 vCPUs (AMD EPYC).", "Together these used 3.9 vCPU-minutes."]}}